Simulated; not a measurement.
{"property": "capture of carriers at a defect's level", "host": "bixbyite Y₂O₃", "formula": "Y2O3", "space_group": "Ia-3", "defect": "Sb on a site of Y", "symbol": "Sb_Y", "level": "(+1/0)", "lies_on": "site 1 of Y's 2 kinds (6 O at a mean 2.28 Å in the crystal)", "series": ["Capture at the levels of Sb_Y in bixbyite Y₂O₃", "Capture at the (+1/0) level of Sb_Y in bixbyite Y₂O₃, alone and with a neighbouring defect", "Capture at the (+1/0) level of defects on a site of Y in bixbyite Y₂O₃", "Capture at the (+1/0) level of Sb on a cation's site, in several hosts"], "method": "Every value is calculated by DFT, and not measured, in our plane-wave PAW DFT code. Each is under its method's name: the screened hybrid HSE06; DD-r²SCAN, which is r²SCAN with a share of 1/ε∞ = 0.267 of unscreened exact exchange; the middle-range hybrid HISS; or plain r²SCAN, whose gap is too narrow. The cell has 160 sites, on r²SCAN's lattice, with one mean-value k-point and smooth cutoffs centred on 510 eV (HSE06 and HISS) and 540 eV (DD-r²SCAN and r²SCAN). Each charge's start came from a search of many sites, shapes and spins in r²SCAN and HSE06. HSE06 relaxed those starts. To find two states that a downhill path joins, one charge's structure is then given the other charge and relaxed. Each method relaxed both states at those spins, and followed each along the line through the minima, with closed shells kept unpolarised. Lower electronic states were searched for at both minima's structures, and not at the other points. The points take a looser SCF tolerance than the default, which moved a test's energy by under 0.2 meV. Where the carrier leaves its orbital on the defect, the difference of the two curves is extended as a straight line. Levels have Kumagai and Oba's correction (Phys. Rev. B 89, 195205), and count from that method's own band edges. The ions beyond the cell are added, as a second vibration that a point charge displaces, to the relaxation energies, Huang–Rhys factors, light, barriers and cross-sections. Cross-sections follow Alkauskas, Yan and Van de Walle (Phys. Rev. B 90, 075202), on each method's anharmonic curves. All take HSE06's electron–phonon coupling with the bands within 26 meV of the edge, uncorrected for the cell's charge, and a point charge's Sommerfeld factor at HSE06's harmonic mean mass. That analysis is by our own code. There is no spin–orbit coupling, dispersion term, vibrational entropy or narrowing of the gap by vibrations.", "lab_check": {"result": "This kind missed most of the marks that were set before it was compared with measurements. Only its levels passed. The figures are HSE06's, mostly for Si, Ge and GaN, and no gate oxide or silicon nitride was checked.", "levels": "Passed in HSE06 and DD-r²SCAN, and missed in the other two. 55 of 57 were found, and missed by 0.13 eV on average (10% of the gap), and by up to 0.67. DD-r²SCAN's missed by 0.13, HISS's by 0.18 and r²SCAN's by 0.28. Differences within a host missed by 0.14 eV, which is 90% of their mean size, though those over 0.2 eV had the right sign in 93% of pairs. The only three in oxides (Ga₂O₃ and ZnO) were all about 0.4 eV too shallow (34 to 71% of their depth). HSE06's gaps of GaN and AlN are 8% too narrow, and the other hybrids' 5 to 16% too wide. Oxides' gaps may be further off.", "relaxation_energies": "Missed. 20 were too large by 0.17 eV on average (53% of the measured mean), as an offset and not a factor, and the other hybrids' were larger still. In GaN about 0.07 eV of that comes from how the measured ones are defined. Changes within a host were good to 28%, and those over 0.1 eV had the right sign in 96% of pairs. Ten phonon energies were 37% too low, largely as they leave out the ions beyond the cell.", "light": "Missed. All 16 energies were too low, by 0.45 eV on average (17%; DD-r²SCAN's missed by 12% and HISS's by 11%) and by up to 1.3 in ZnO, though changes over 0.2 eV within a host all had the right sign. Ten widths in GaN were within 11% on average, but their order was unreliable.", "cross_sections": "Missed badly. 30 of 44 got a value. The 16 that release under three times their relaxation energy were off by a median factor of 10, and by up to 10⁵. The other 14 were off by a median factor of about 6,000, and by up to 10¹⁰ or more, nearly all too low, as were all 7 at attractive centres.", "barriers": "Missed. The cross-sections' own had a value for only 11, which missed by 0.02 eV on average, or as much as their size. Of the 16 classical barriers on the curves, 8 were under 0.1 eV, and the rest were 0.12 to 2.3 eV. So a high barrier or a small cross-section here doesn't show that the real capture is slow."}, "known_error": "A random sample, of 69 levels of 25 defects, was repeated in HSE06 in a cell about twice as large, at one k-point. In gaps over 2 eV the levels moved by 0.3% of the gap on average, the relaxation energies by 1.5% of their mean and the barriers by 5% of theirs. In narrower gaps those were 1.3%, 7% and 27%, the last mostly in a few cases. Cross-sections typically moved under twofold, but at worst by over 10⁵ (in Ge). By the later, fuller set of those repeats, about one in nine distances between the minima, and one in seven Huang–Rhys factors, moved by 10% or more. Searching 26 crossings in all coordinates changed their barriers by about 20% of their mean, and lowered 5 by over 0.1 eV. In a small cell, VASP's HSE06 repeated 172 sums of the two relaxation energies to 0.3% of their mean in the wider gaps, and to 0.5% in the narrower. In one more it ended in another electronic state, and was 55% higher. A barrier that rests on an extended curve is rough. Searching 47 defects again, with three times the random moves, found a state that was over 0.1 eV lower at 5 of their 154 stable charges (3%), all in oxides.", "definitions": "Q is the mass-weighted distance along the straight line from the higher charge's minimum (x = 0) to the lower's (x = 1). A charge's relaxation energy is its energy at the other's structure above its own minimum. Its phonon energy is from the cell's curvature along Q about that minimum, and its Huang–Rhys factor counts the phonons in its relaxation. A barrier on the curves is the least classical energy at which the two states meet, with the carrier at its band's edge. Tunnelling or a crossing off the line can make a real activation energy far lower, and a repulsive centre's field adds to it. Marcus's is (released − λ)²/4λ, for the mean relaxation energy λ, where the two are within twofold. A capture is inverted if it releases more than the final charge's relaxation energy. Light's energies are vertical ones, between the level and that band's edge. They're given where they lie in the gap and both charges keep the carrier on the defect, and don't show that it glows. A width is at half height, for a Gaussian. It takes one vibration along the line for all those in the cell, and so is narrower than they would give wherever soft and stiff ones both take part. A cross-section is for direct capture by many phonons alone, into one final structure, and is the coefficient over √(3kT/m), with the density-of-states mass. It leaves out capture through excited or hydrogen-like states, other vibrations, Auger capture and light, so a real one can be far larger. The carrier is taken to be in its band, though many oxides trap holes by themselves. A host's atom between the sites, with an empty site beside it, has sometimes just swung aside by about 1 Å, with its bonds whole. A small v is a vacancy.", "notes_with_values_in_HSE06_unless_they_name_another_method": ["In this host HSE06 traps a hole with no defect, about 0.13 eV from its band's edge. So a defect binds one only by as much as its level is deeper than that.", "Some of these results are doubtful; see the notes after them."], "band_gap_eV": {"HSE06": 5.66, "DD-r²SCAN": 6.82, "HISS": 6.42, "r²SCAN": 4.67}, "level_above_valence_band_eV": {"HSE06": 2.63, "DD-r²SCAN": 3.37, "HISS": 3.19, "r²SCAN": 1.97}, "distance_between_the_minima_u½Å": {"HSE06": 2.88, "DD-r²SCAN": 2.77, "HISS": 2.83, "r²SCAN": 2.8}, "longest_move_of_an_atom_Å": {"HSE06": 0.34, "DD-r²SCAN": 0.33, "HISS": 0.34, "r²SCAN": 0.33}, "part_of_each_relaxation_energy_from_ions_beyond_the_cell_eV": 0.29, "states": [{"charge": 1, "net_spin_μB": 1, "structure_in_HSE06": "One Sb lies on a 6-fold site of Y, with 6 O at 2.12 to 2.22 Å.", "relaxation_energy_eV": {"HSE06": 1.36, "DD-r²SCAN": 1.46, "HISS": 1.52, "r²SCAN": 1.25}, "phonon_energy_meV": {"HSE06": 34, "DD-r²SCAN": 38, "HISS": 38, "r²SCAN": 33}, "Huang_Rhys_factor": {"HSE06": 35.0, "DD-r²SCAN": 34.0, "HISS": 36.0, "r²SCAN": 33.0}}, {"charge": 0, "net_spin_μB": 0, "structure_in_HSE06": "One Sb lies on a 6-fold site of Y, with 6 O at 2.12 to 2.54 Å.", "relaxation_energy_eV": {"HSE06": 1.43, "DD-r²SCAN": 1.54, "HISS": 1.61, "r²SCAN": 1.31}, "phonon_energy_meV": {"HSE06": 33, "DD-r²SCAN": 35, "HISS": 35, "r²SCAN": 33}, "Huang_Rhys_factor": {"HSE06": 38.0, "DD-r²SCAN": 40.0, "HISS": 41.0, "r²SCAN": 35.0}}], "electron_capture": {"reaction": "Sb_Y(+1) + e⁻ → Sb_Y(0)", "centre": "attractive", "energy_released_eV": {"HSE06": 3.03, "DD-r²SCAN": 3.45, "HISS": 3.23, "r²SCAN": 2.7}, "Marcus's_barrier_eV": {"HSE06": 0.48, "DD-r²SCAN": 0.63, "HISS": 0.45, "r²SCAN": 0.39}, "emitted_light_eV": {"HSE06": 1.59, "DD-r²SCAN": 1.9, "HISS": 1.62, "r²SCAN": 1.39}, "its_width_at_0_K_eV": {"HSE06": 0.57, "DD-r²SCAN": 0.6, "HISS": 0.61, "r²SCAN": 0.54}, "absorbed_light_that_frees_the_carrier_eV": {"HSE06": 4.39, "DD-r²SCAN": 4.91, "HISS": 4.74, "r²SCAN": 3.95}, "doubts_on_the_cross_section": "An attractive centre often captures much faster through its hydrogen-like states.", "direct_multiphonon_cross_section_at_300_K_cm²": {"HSE06": 4e-18, "DD-r²SCAN": 5e-20, "HISS": 8.2e-18, "r²SCAN": 3.7e-17}, "its_range_among_the_hybrids_in_decades": 2.2, "in_HSE06": {"coupling_eV_per_u½Å": 0.12, "coupling_taken_at": "Sb_Y(0)", "Sommerfeld_factor_at_300_K": 9.2, "coefficient_at_300_K_cm³_per_s": 6.5e-11, "cross_section_cm²": {"150 K": 6.8e-19, "450 K": 2.7e-17}, "its_activation_energy_near_300_K_eV": 0.11}}, "hole_capture": {"reaction": "Sb_Y(0) + h⁺ → Sb_Y(+1)", "centre": "neutral", "energy_released_eV": {"HSE06": 2.63, "DD-r²SCAN": 3.37, "HISS": 3.19, "r²SCAN": 1.97}, "Marcus's_barrier_eV": {"HSE06": 0.27, "DD-r²SCAN": 0.58, "HISS": 0.43, "r²SCAN": 0.09}, "emitted_light_eV": {"HSE06": 1.27, "DD-r²SCAN": 1.91, "HISS": 1.68, "r²SCAN": 0.72}, "its_width_at_0_K_eV": {"HSE06": 0.53, "DD-r²SCAN": 0.56, "HISS": 0.56, "r²SCAN": 0.51}, "absorbed_light_that_frees_the_carrier_eV": {"HSE06": 4.06, "DD-r²SCAN": 4.91, "HISS": 4.8, "r²SCAN": 3.28}, "doubts_on_the_cross_section": "With the coupling at Sb_Y(0) instead, HSE06 gives 3.6e-20 cm².", "direct_multiphonon_cross_section_at_300_K_cm²": {"HSE06": 8.4e-19, "DD-r²SCAN": 6.8e-23, "HISS": 4.8e-21, "r²SCAN": 3e-16}, "its_range_among_the_hybrids_in_decades": 4.1, "in_HSE06": {"coupling_eV_per_u½Å": 0.014, "coupling_taken_at": "Sb_Y(+1)", "Sommerfeld_factor_at_300_K": 1.0, "coefficient_at_300_K_cm³_per_s": 5.8e-12, "cross_section_cm²": {"150 K": 1.6e-19, "450 K": 4.2e-18}, "its_activation_energy_near_300_K_eV": 0.09}}, "agreement_between_methods": {"the_level_lies": {"in the gap's lower half": "HSE06, DD-r²SCAN, HISS and r²SCAN"}, "the_lower_barrier_on_the_curves_is": {"the hole's": "HSE06 and r²SCAN", "neither, within 0.05 eV or both too high": "DD-r²SCAN", "the electron's": "HISS"}, "the_electron's_capture_is": {"inverted": "HSE06, DD-r²SCAN, HISS and r²SCAN"}, "the_hole's_capture_is": {"inverted": "HSE06, DD-r²SCAN, HISS and r²SCAN"}, "range_of_λ_among_the_hybrids_as_percent_of_its_mean": 11}, "atoms_in_HSE06": {"orbital_that_takes_the_carrier": "By Löwdin's projections at x = 0.5 and one k-point, which can make like atoms differ, it has 34% on Sb1 (mostly s), 10% on O4 (mostly p), 10% on O5 (mostly p), 10% on O6 (mostly p), 6% on O1 (mostly p) and 6% on O3 (mostly p), and 1% on the half of the atoms that is furthest from the defect.", "bonds_and_near_distances_that_change_most_Å_from_+1_to_0": ["O5–Sb1 2.223 → 2.539", "O4–Sb1 2.223 → 2.537", "O6–Sb1 2.223 → 2.537", "Y3–O5 2.297 → 2.168", "O4–Y2 2.297 → 2.169", "Y1–O6 2.297 → 2.169"], "columns": "atom | place at x = 0, in Å from the defect's middle | move to x = 1, in Å | moments at x = 0 and 1, in μB | Bader charges likewise", "nearest_atoms": ["Sb1 | 0.00 0.00 0.00 | 0.02 0.02 0.02 | 0.27 0.00 | 2.43 1.95", "O1 | -1.31 0.90 -1.40 | 0.02 0.02 0.01 | 0.07 0.00 | -1.42 -1.44", "O2 | 0.90 -1.40 -1.31 | 0.02 0.01 0.02 | 0.07 0.00 | -1.42 -1.44", "O3 | -1.40 -1.31 0.90 | 0.01 0.02 0.02 | 0.07 0.00 | -1.42 -1.44", "O4 | 1.35 -1.01 1.45 | 0.15 -0.24 0.20 | 0.11 0.00 | -1.42 -1.45", "O5 | 1.45 1.35 -1.01 | 0.20 0.15 -0.24 | 0.11 0.00 | -1.42 -1.45", "O6 | -1.01 1.45 1.35 | -0.24 0.20 0.15 | 0.11 0.00 | -1.42 -1.45", "Y1 | -2.67 2.29 0.01 | -0.01 0.03 0.01 | 0.01 0.00 | 2.23 2.23", "Y2 | 0.01 -2.67 2.29 | 0.01 -0.01 0.03 | 0.01 0.00 | 2.23 2.23", "Y3 | 2.29 0.01 -2.67 | 0.03 0.01 -0.01 | 0.01 0.00 | 2.23 2.23"]}, "curves_in_HSE06": {"columns": "x | Q in u½Å | the cell's energy in eV above its own minimum, of Sb_Y(+1) | of Sb_Y(0). Brackets mark a point that the curve leaves out, as one charge's electrons are changing their state there or before it, and a dash one that wasn't obtained.", "points": ["-1.30 | -3.74 | 2.698 | –", "-1.05 | -3.02 | 1.508 | (4.165)", "-0.72 | -2.08 | 0.624 | 3.015", "-0.35 | -1.01 | 0.141 | 1.993", "0.00 | 0.00 | 0.000 | 1.142", "0.25 | 0.72 | 0.072 | 0.648", "0.50 | 1.44 | 0.283 | 0.286", "0.75 | 2.16 | 0.620 | 0.070", "1.00 | 2.88 | 1.063 | 0.000", "1.35 | 3.89 | 1.827 | 0.129", "1.77 | 5.08 | 2.866 | 0.574", "2.23 | 6.41 | (3.986) | 1.363", "2.76 | 7.95 | – | 2.558"]}, "host_crystal": {"primitive_cell_Å": ["5.3045 5.3045 5.3045", "5.3045 -5.3045 -5.3045", "-5.3045 5.3045 -5.3045"], "supercell_matrix": [[-1, 1, 0], [0, -1, 1], [1, 2, 1]], "nearest_image_Å": 15, "means_over_directions_in_r²SCAN": {"optical_permittivity": 3.75, "static_permittivity": 12.8, "mean_longitudinal_optical_phonon_meV": 74}, "masses_of_one_band_and_valley_in_HSE06": {"electron": {"density_of_states": 0.52, "harmonic_mean": 0.52}, "hole": {"density_of_states": 2.9, "harmonic_mean": 2.5}}}, "notes_on_the_results": {"notes_with_values_in_HSE06_unless_they_name_another_method": ["Sb_Y(+1) is never the lowest charge (a negative U), by at least 0.51 eV: +2 and 0 are equal at 3.14 eV from the valence band's edge."]}, "run_times": ["HSE06 relaxation and search for lower electronic states in our DFT code, 3 runs (160 atoms): 28 to 43 s each on one H100.", "HSE06 in our DFT code: both charges' relaxations, the points of both curves, and the searches for lower electronic states (160 atoms): 212 s on one H100.", "HSE06 relaxation of the perfect supercell, and band edges in the primitive cell, in our DFT code (160 atoms): 20 s on one H200.", "HSE06 electron–phonon couplings with the band edges in our DFT code (160 atoms): 276 s on one H100.", "DD-r²SCAN in our DFT code: both charges' relaxations, the points of both curves, and the searches for lower electronic states (160 atoms): 312 s on one H100.", "DD-r²SCAN relaxation of the perfect supercell, and band edges in the primitive cell, in our DFT code (160 atoms): 20 s on one H200.", "HISS in our DFT code: both charges' relaxations, the points of both curves, and the searches for lower electronic states (160 atoms): 272 s on one H100.", "HISS relaxation of the perfect supercell, and band edges in the primitive cell, in our DFT code (160 atoms): 37 s on one H200.", "r²SCAN in our DFT code: both charges' relaxations, the points of both curves, and the searches for lower electronic states (160 atoms): 1,092 s on 32 vCPUs (AMD EPYC 9755).", "r²SCAN relaxation of the perfect supercell, and band edges in the primitive cell, in our DFT code (160 atoms): 18 s on 32 vCPUs (AMD EPYC)."]}